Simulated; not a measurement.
{"formula": "CaLa3Co", "space_group": "C2/m", "property": "magnetic ground state among collinear orders", "method": {"name": "r²SCAN", "program": "dft", "known_error": "On metals with no moment on V to Ni or in an f shell in our tests, it told rightly whether a magnet has a net moment or is an antiferromagnet in 4 of 7, gave moments to 7 of 18 that have no magnetic order, and made weak magnets' moments several times too large. Its competing phases and elements may have used any of our builds. Put on one zero, their energies agreed within 0.13 meV per atom in nine of ten, but about one magnetic run in fifty ended in another state."}, "notes": ["The moments are spins alone, and a site's is that within a sphere whose radius is about 0.4 of its atom's shortest bond.", "A label such as La2 counts that element's sites, in the structure's order.", "r²SCAN puts the magnetic metals Cr, Fe and Co too low in energy beside many of their compounds, so one that has been made can seem unstable, most of all where that element is among its competing phases."], "caution": "Some of these results are doubtful; see the notes after them.", "structure": {"cell": {"a": 12.487, "b": 5.968, "c": 10.622, "beta": 116.22}, "sites": [["Ca", "4i", 0.121, 0, 0.4325], ["La", "4i", 0.151, 0, 0.9551], ["La", "4i", 0.3823, 0, 0.3299], ["La", "4i", 0.3941, 0, 0.8192], ["Co", "4i", 0.3884, 0, 0.0908]], "relaxed_in": "r²SCAN", "starting_structure": "a calculated one from the Alexandria database"}, "values": {"magnetic_order": "ferromagnetic", "kind_of_order_is_decided_in_this_method": true, "net_moment_μB_per_formula_unit": 0.2, "magnetisation_T": 0.013, "site_moments_μB": {"Ca": 0.07, "La2": 0.05, "Co": 0.04}, "spin_polarisation_at_fermi_level_percent": -24, "list_of_orders": [{"order": "parallel spins", "energy_meV_per_magnetic_atom": 0}, {"order": "no moments", "energy_meV_per_magnetic_atom": 8.0}]}, "ground_state": {"method": "r²SCAN", "program": "dft", "energy_above_hull_meV_per_atom": 83}, "notes_on_the_results": {"notes": ["By their coarse meshes of k-points, the list's energies can be several meV off.", "The polarisation is averaged over about 0.1 eV, and is negative since it favours the minority spin.", "DFT often gives a metal weak moments that the real one lacks, so this one's may not be real.", "This is the lowest state found from 11 collinear starts. The list's distances and energies, per magnetic atom, are from rougher runs with fewer k-points, on the structure relaxed from parallel spins. With the two compared states relaxed and with the full k-points, the best other state lies 5.8 meV per magnetic atom higher. The atoms that count as magnetic here are 2/3 of the La and all of the Co."]}}